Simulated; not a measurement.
{"material": "amorphous SiO₂/largely crystalline HfO₂ with an oxide layer of 50% Dy and 50% Mg", "family": "dipole layers between amorphous silica and largely crystalline hafnia", "design": {"dopant": "Mg", "codopant": "Dy", "share": 50}, "added_cations_1e14_per_cm2": {"Dy": 3.63, "Mg": 3.63}, "method": "Learned potentials made this structure. NEP89 quenched the two films, and PET-MAD relaxed them, and then, with every mass set to 25 u, melted the middle of the stack at 5000 K, held it at 3200 K for 4.5 ps, cooled it to 1400 K in 9 ps and then to 100 K, and relaxed it. r²SCAN in our DFT code at 500 eV (PAW, Γ point, dipole correction) then relaxed it for up to 12 steps, towards 0.12 eV/Å. Atoms tagged 0 stayed where the potentials put them, and those tagged 2 moved as one body. The undoped stacks' and crystalline oxides' values were calculated beforehand in our DFT code, with the same PAW files. A threshold shift is the vacuum step of a blank, which is the same stack with a layer of HfO₂, less this stack's. The learned potential is poor for open 4f shells, so it melted Y in place of Dy, and only the DFT relaxation tells the two apart. There Dy is trivalent, with its 4f electrons held in the core, so their levels are left out of the gap.", "check_against_measurements": "This method missed its check: for six elements, differences between mean shifts were 0.32 V off, where 0.25 was allowed and predicting no change gives 0.44. That supports a large change's direction, and not its size. The other quantities are unchecked. Measured with Dy alone, in other stacks: about −0.25 V from a 1 nm cap, of which an unknown share reached the interface (Van Elshocht et al., Journal of Vacuum Science and Technology B 27, 209, 2009).", "limits": "There is no silicon channel, gate metal or fixed charge, and the layer was put at the interface by hand. The potentials have no explicit long-range electrostatics. PET-MAD's energies favour large dipoles more than r²SCAN's do, so it probably exaggerates differences between layers. The slab's free faces can set its gap. The melt's height is fixed by an assumed volume for each oxide, which the added thickness mostly repeats.", "note": "This is one small glass. Its step scatters from glass to glass by 0.6 to 1.2 V, depending on the layer, so only the mean of many is a prediction. A state's shares are as our DFT code divides it among the atoms, and another division would give other shares.", "caution": "Some of these results are doubtful; see the notes after them.", "zero_of_the_shifts": "The blank only adds HfO₂ to HfO₂, which should shift nothing, yet its vacuum step lies 0.26 ± 0.05 V from that of the stack with no layer, for an unknown cause. So the zero of these shifts is unsure by about that much, and those from the blank were mostly more negative than the measured ones.", "threshold_shift_of_all_cells_V": {"mean": -0.388, "standard_error": 0.078, "cells": 128, "mean_from_the_stack_with_no_layer": -0.124}, "r2SCAN": {"vacuum_step_hafnia_less_silica_eV": -1.285, "slab_gap_eV": 3.936, "highest_filled_state_shares": {"Si": 0.02, "O": 0.94, "Hf": 0.0, "Mg": 0.0, "Dy": 0.03}, "lowest_empty_state_shares": {"Si": 0.0, "O": 0.4, "Hf": 0.59, "Mg": 0.0, "Dy": 0.01}, "threshold_shift_V": -0.243, "largest_force_left_eV_per_angstrom": 0.703, "dopants": {"Dy": {"effective_coordination_number": 5.18, "oxygen_bond_angstrom": 2.263, "share_of_its_oxygens_on_Si": 0.55, "share_of_its_oxygens_on_Hf": 0.5}, "Mg": {"effective_coordination_number": 4.75, "oxygen_bond_angstrom": 2.058, "share_of_its_oxygens_on_Si": 0.45, "share_of_its_oxygens_on_Hf": 0.6}}, "Si_O_Si_bridges": 42, "oxygens_on_one_Si": 12, "O_O_bonds": 0}, "structure_from_the_learned_potentials": {"cell_angstrom": [10.5, 10.5, 29.0], "elements": "Si O O O O O O O O O Si O Si O O Si Si Si O O O O Si O O O O O Si O O Si O O O Si Si O O O O O O O O Si O Si O O Si Si Si O Si Si Si Si O O Si O O Si O O O Si O O Si O O O Hf Hf Hf O O Hf Hf O O O O Hf O O O Hf O O Hf O O O Hf O O Hf Hf Hf O Hf O O O O Hf O Hf O O O Hf Hf O O O O Hf O Hf O Hf O O O O Hf O O O O O O O Hf O O O O Hf Hf O O O Mg O O O Mg Dy Mg O Dy Mg Dy O O Dy O", "tags": "101111111000101100001001001001001111110001001000101111111000110011000111211211111111222211121212121221211221222221112122212122121222112111211222111111111111111111", "positions_angstrom": [[5.814, 4.948, 12.247], [1.604, 3.578, 8.798], [8.825, 1.686, 9.823], [0.175, 3.054, 10.868], [7.367, 5.348, 11.85], [8.03, 9.666, 9.983], [7.202, 10.479, 12.35], [4.724, 5.67, 11.098], [5.385, 9.398, 10.701], [5.848, 6.997, 9.161], [1.526, 3.075, 7.265], [8.261, 9.441, 5.534], [8.529, 0.375, 13.206], [1.726, 1.472, 7.199], [0.69, 5.646, 10.146], [0.65, 6.989, 11.101], [8.939, 3.014, 6.18], [4.393, 4.19, 7.207], [9.164, 0.213, 7.657], [5.529, 4.785, 6.148], [3.604, 7.651, 9.58], [5.599, 0.946, 6.362], [9.341, 0.075, 6.039], [9.69, 6.789, 12.022], [7.541, 5.536, 7.718], [2.897, 3.779, 6.601], [3.933, 0.032, 13.601], [0.413, 10.182, 5.777], [8.28, 0.438, 8.977], [1.903, 7.163, 12.016], [4.138, 5.215, 8.44], [7.196, 8.347, 6.166], [2.576, 5.366, 14.073], [7.265, 7.946, 11.809], [0.486, 0.431, 10.179], [10.066, 1.59, 10.835], [1.274, 9.613, 9.659], [2.24, 4.216, 11.666], [1.435, 9.415, 8.017], [3.192, 10.084, 6.129], [8.231, 4.339, 5.476], [7.99, 1.096, 14.547], [5.116, 2.912, 7.903], [6.744, 0.899, 8.692], [8.445, 6.686, 9.824], [7.1, 5.345, 6.158], [7.702, 2.66, 7.203], [7.386, 6.855, 8.662], [1.317, 10.383, 14.584], [7.171, 6.848, 5.478], [1.234, 4.128, 10.326], [4.496, 6.296, 9.574], [3.028, 10.188, 14.889], [5.467, 3.441, 12.542], [4.113, 9.242, 9.707], [8.183, 6.687, 11.401], [6.932, 9.407, 11.17], [1.708, 10.411, 6.761], [7.702, 8.119, 7.695], [9.097, 1.572, 5.388], [1.728, 4.168, 13.32], [2.753, 9.878, 10.284], [4.488, 10.1, 8.358], [6.295, 1.896, 7.5], [0.46, 8.309, 10.164], [9.554, 1.266, 12.334], [5.653, 8.899, 6.184], [4.717, 10.113, 6.749], [10.487, 3.394, 6.691], [0.162, 4.418, 13.469], [0.075, 9.308, 14.751], [0.531, 7.788, 14.608], [4.685, 5.975, 23.612], [0.975, 6.048, 19.992], [4.801, 5.888, 18.279], [6.124, 9.478, 22.085], [10.422, 2.233, 18.396], [6.364, 4.701, 17.618], [3.67, 6.069, 20.014], [7.625, 0.892, 19.403], [2.341, 7.642, 19.489], [9.004, 2.728, 19.818], [2.644, 6.055, 17.919], [6.316, 5.856, 19.958], [2.244, 5.977, 23.561], [0.874, 2.477, 22.08], [9.936, 9.477, 23.612], [5.009, 0.728, 21.794], [3.994, 3.831, 18.404], [6.298, 5.687, 15.416], [4.587, 6.177, 16.25], [10.258, 7.727, 21.797], [5.378, 2.48, 17.764], [5.01, 7.726, 21.798], [1.036, 7.866, 17.886], [10.26, 4.228, 21.796], [8.041, 2.639, 15.805], [2.244, 2.477, 23.553], [5.986, 7.733, 18.086], [8.79, 4.225, 23.189], [6.127, 2.477, 22.09], [7.588, 4.14, 19.402], [9.936, 5.976, 23.611], [7.438, 7.567, 19.473], [6.675, 0.208, 17.62], [5.01, 4.226, 21.797], [2.285, 0.724, 21.598], [1.295, 0.768, 17.878], [0.875, 5.978, 22.086], [2.244, 9.48, 23.558], [3.538, 4.224, 23.186], [7.495, 2.48, 23.568], [7.538, 4.222, 21.605], [2.231, 2.784, 14.005], [2.323, 4.442, 19.451], [10.437, 6.162, 18.108], [7.537, 0.732, 21.605], [1.513, 2.42, 19.884], [7.536, 7.726, 21.604], [4.685, 9.476, 23.609], [3.538, 0.725, 23.183], [6.245, 2.52, 19.851], [6.124, 5.976, 22.087], [8.839, 8.172, 18.193], [3.539, 7.725, 23.187], [7.494, 9.48, 23.558], [9.354, 0.437, 18.722], [2.288, 4.228, 21.599], [1.125, 9.456, 19.978], [8.789, 7.726, 23.188], [9.938, 2.475, 23.609], [10.258, 0.726, 21.794], [8.712, 5.786, 19.096], [0.112, 5.795, 16.222], [4.685, 2.474, 23.612], [5.806, 2.625, 15.78], [7.618, 2.571, 17.792], [2.506, 0.495, 19.438], [7.495, 5.978, 23.56], [6.662, 9.524, 19.963], [7.541, 7.181, 15.353], [2.287, 7.726, 21.603], [0.874, 9.477, 22.084], [8.79, 0.726, 23.188], [3.565, 9.165, 19.225], [5.416, 5.864, 13.554], [10.019, 2.372, 16.353], [3.432, 6.288, 12.615], [0.637, 4.187, 18.287], [4.254, 1.048, 18.581], [9.359, 9.552, 13.656], [5.224, 9.666, 18.468], [4.386, 2.08, 14.034], [1.335, 1.739, 15.525], [3.228, 1.059, 15.783], [9.61, 6.005, 14.379], [0.038, 9.527, 18.092], [2.29, 6.809, 15.829], [3.202, 8.753, 15.564], [9.847, 9.633, 16.166], [7.793, 9.072, 16.5], [7.927, 4.449, 15.029]]}, "structure_after_r2SCAN": {"cell_angstrom": [10.5, 10.5, 29.0], "elements": "Si O O O O O O O O O Si O Si O O Si Si Si O O O O Si O O O O O Si O O Si O O O Si Si O O O O O O O O Si O Si O O Si Si Si O Si Si Si Si O O Si O O Si O O O Si O O Si O O O Hf Hf Hf O O Hf Hf O O O O Hf O O O Hf O O Hf O O O Hf O O Hf Hf Hf O Hf O O O O Hf O Hf O O O Hf Hf O O O O Hf O Hf O Hf O O O O Hf O O O O O O O Hf O O O O Hf Hf O O O Mg O O O Mg Dy Mg O Dy Mg Dy O O Dy O", "tags": "101111111000101100001001001001001111110001001000101111111000110011000111211211111111222211121212121221211221222221112122212122121222112111211222111111111111111111", "positions_angstrom": [[5.861, 4.996, 12.149], [1.604, 3.578, 8.798], [8.827, 1.69, 9.81], [0.179, 3.057, 10.856], [7.429, 5.35, 11.744], [8.046, 9.65, 9.957], [7.184, 10.481, 12.281], [4.73, 5.746, 11.098], [5.396, 9.323, 10.662], [5.848, 6.997, 9.161], [1.526, 3.075, 7.265], [8.261, 9.441, 5.534], [8.54, 0.312, 13.106], [1.726, 1.472, 7.199], [0.785, 5.614, 10.176], [0.742, 6.971, 11.093], [8.939, 3.014, 6.18], [4.393, 4.19, 7.207], [9.164, 0.213, 7.657], [5.529, 4.785, 6.148], [3.589, 7.659, 9.523], [5.599, 0.946, 6.362], [9.341, 0.075, 6.039], [9.759, 6.77, 11.973], [7.541, 5.536, 7.718], [2.897, 3.779, 6.601], [4.013, 0.166, 12.85], [0.413, 10.182, 5.777], [8.28, 0.438, 8.977], [2.0, 7.168, 11.986], [4.138, 5.215, 8.44], [7.196, 8.347, 6.166], [2.824, 5.356, 13.938], [7.324, 7.941, 11.784], [0.463, 0.41, 10.183], [10.069, 1.602, 10.816], [1.276, 9.606, 9.658], [2.375, 4.043, 11.587], [1.435, 9.415, 8.017], [3.192, 10.084, 6.129], [8.231, 4.339, 5.476], [8.019, 0.883, 14.539], [5.116, 2.912, 7.903], [6.744, 0.899, 8.692], [8.499, 6.721, 9.774], [7.1, 5.345, 6.158], [7.702, 2.66, 7.203], [7.386, 6.855, 8.662], [1.49, 10.278, 14.048], [7.171, 6.848, 5.478], [1.298, 4.085, 10.337], [4.483, 6.307, 9.564], [3.217, 9.998, 14.085], [5.568, 3.473, 12.401], [4.104, 9.237, 9.69], [8.251, 6.694, 11.348], [6.935, 9.376, 11.124], [1.708, 10.411, 6.761], [7.702, 8.119, 7.695], [9.097, 1.572, 5.388], [1.974, 4.135, 13.241], [2.753, 9.882, 10.275], [4.488, 10.1, 8.358], [6.295, 1.896, 7.5], [0.499, 8.284, 10.157], [9.532, 1.299, 12.318], [5.653, 8.899, 6.184], [4.717, 10.113, 6.749], [10.487, 3.394, 6.691], [0.408, 4.398, 13.384], [0.229, 9.29, 14.417], [0.604, 7.755, 14.397], [4.897, 6.251, 23.31], [1.163, 6.345, 19.702], [4.994, 6.155, 18.036], [6.336, 9.754, 21.783], [10.635, 2.52, 18.082], [6.565, 4.947, 17.377], [3.861, 6.351, 19.761], [7.876, 1.142, 19.108], [2.548, 7.913, 19.19], [9.217, 3.007, 19.504], [2.833, 6.287, 17.684], [6.513, 6.136, 19.669], [2.455, 6.253, 23.258], [1.085, 2.753, 21.778], [10.147, 9.753, 23.31], [5.221, 1.004, 21.492], [4.192, 4.102, 18.171], [6.501, 5.77, 15.288], [4.762, 6.341, 16.036], [10.47, 8.003, 21.495], [5.581, 2.763, 17.548], [5.222, 8.002, 21.496], [1.254, 8.114, 17.555], [10.471, 4.504, 21.494], [8.183, 2.643, 15.577], [2.455, 2.754, 23.251], [6.168, 7.994, 17.793], [9.001, 4.502, 22.887], [6.338, 2.753, 21.788], [7.801, 4.41, 19.139], [10.147, 6.252, 23.309], [7.621, 7.851, 19.156], [6.984, 0.417, 17.327], [5.221, 4.502, 21.495], [2.497, 1.001, 21.296], [1.572, 1.079, 17.46], [1.086, 6.254, 21.784], [2.455, 9.757, 23.256], [3.749, 4.501, 22.884], [7.706, 2.756, 23.266], [7.749, 4.498, 21.303], [2.473, 2.774, 14.022], [2.519, 4.707, 19.173], [10.604, 6.453, 17.863], [7.749, 1.008, 21.303], [1.736, 2.648, 19.565], [7.748, 8.003, 21.302], [4.896, 9.752, 23.307], [3.749, 1.001, 22.881], [6.466, 2.763, 19.581], [6.335, 6.252, 21.785], [9.042, 8.44, 17.88], [3.75, 8.001, 22.885], [7.706, 9.756, 23.256], [9.638, 0.703, 18.5], [2.499, 4.504, 21.297], [1.341, 9.738, 19.645], [9.0, 8.002, 22.886], [10.149, 2.752, 23.307], [10.47, 1.002, 21.492], [8.88, 6.066, 18.821], [0.284, 5.892, 16.044], [4.896, 2.75, 23.31], [5.912, 2.731, 15.574], [7.799, 2.82, 17.532], [2.708, 0.753, 19.113], [7.706, 6.254, 23.258], [6.855, 9.797, 19.668], [7.775, 7.238, 15.219], [2.498, 8.002, 21.301], [1.086, 9.753, 21.782], [9.001, 1.002, 22.886], [3.764, 9.425, 18.84], [5.574, 5.931, 13.462], [10.14, 2.46, 16.093], [3.688, 6.73, 12.779], [0.81, 4.457, 18.07], [4.462, 1.308, 18.283], [9.392, 9.466, 13.445], [5.459, 9.945, 18.144], [4.556, 2.057, 13.774], [1.641, 1.444, 15.46], [3.528, 0.55, 15.336], [9.746, 5.936, 14.216], [0.219, 9.749, 17.799], [2.42, 6.806, 15.552], [3.465, 8.391, 14.3], [10.145, 9.83, 15.846], [8.032, 9.299, 16.086], [8.058, 4.45, 14.809]]}, "notes_on_the_results": {"known_limit": "Where our DFT code holds a lanthanide's 4f shell in the core, it uses pslibrary's PAW files with an added f projector. That projector was set by agreement with VASP, so a repeat in VASP isn't wholly independent. "}, "run_times": ["melt and quench of 2 cells with the learned potential PET-MAD, 64 runs (162 atoms): 2,444 to 7,464 s each on 4 vCPUs (AMD EPYC, Intel Xeon).", "r²SCAN relaxation in our DFT code, 128 runs (162 atoms): 111 to 1,557 s each on 16 vCPUs (AMD EPYC, Intel Xeon).", "HSE06 single point in our DFT code, 4 runs (162 atoms): 434 to 1,188 s each on 16 vCPUs (AMD EPYC, Intel Xeon)."]}